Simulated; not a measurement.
{"formula": "C13H20O2", "space_group": "Cc", "property": "Bader charges", "method": {"name": "r²SCAN+rVV10, with Bader's analysis of the density", "program": "our DFT code", "known_error": "In our tests on over 100 crystals, our DFT code's and VASP's mean charges of an element differed by 0.01 e in the median, and by about 0.3 e at most, in perchlorates, where our DFT code's match a calculation with all the electrons."}, "notes": ["Sites are numbered by element in the order of the structure's list, and are given only where an element's atoms differ by 0.05 e or more.", "A Bader charge is not an oxidation state: in a salt it's usually smaller, and in an alloy it also counts how the atoms share the space.", "Our own script averages the atoms' charges, and gives any maximum of the density on a bond between two like atoms of a non-metal or metalloid to those atoms.", "The remaining notes are on the crystal's structure and ground state.", "In a crystal of molecules, the gap in r²SCAN+rVV10 was typically 35 to 45% narrower than by G₀W₀ in our tests."], "values": {"mean_charges_e": {"C": 0.1, "H": 0.05, "O": -1.14}, "charges_of_unlike_sites_e": {"C1": -0.07, "C2": -0.01, "C3": 0.54, "C4": 0.45, "C5": -0.04, "C6": -0.02, "C7": 0.06, "C8": -0.03, "C9": -0.02, "C10": -0.02, "C11": 0.05, "C12": 0.01, "C13": 0.45, "H1": 0.02, "H2": 0.02, "H3": 0.01, "H4": 0.02, "H5": 0.05, "H6": 0.02, "H7": 0.62, "H8": 0.02, "H9": 0.01, "H10": -0.01, "H11": 0.01, "H12": 0.0, "H13": 0.03, "H14": 0.01, "H15": 0.02, "H16": 0.03, "H17": 0.02, "H18": 0.02, "H19": 0.0, "H20": 0.01, "O1": -1.18, "O2": -1.1}, "mean_basin_volumes_Å3": {"C": 8.2, "H": 6.8, "O": 15.3}}, "structure": {"cell": {"a": 7.607, "b": 15.07, "c": 10.067, "beta": 95.94}, "sites": [["C", "4a", 0, 0.0128, 0], ["C", "4a", 0.0161, 0.1925, 0.8211], ["C", "4a", 0.0331, 0.1528, 0.1276], ["C", "4a", 0.0758, 0.3888, 0.347], ["C", "4a", 0.082, 0.0577, 0.103], ["C", "4a", 0.089, 0.4677, 0.9815], ["C", "4a", 0.1736, 0.4441, 0.4572], ["C", "4a", 0.2087, 0.3815, 0.5785], ["C", "4a", 0.2255, 0.0191, 0.1976], ["C", "4a", 0.3235, 0.222, 0.5613], ["C", "4a", 0.3612, 0.3196, 0.5418], ["C", "4a", 0.3588, 0.4471, 0.4048], ["C", "4a", 0.3716, 0.3461, 0.3942], ["H", "4a", 0.0344, 0.0563, 0.485], ["H", "4a", 0.0391, 0.4278, 0.2566], ["H", "4a", 0.0764, 0.4273, 0.8907], ["H", "4a", 0.0896, 0.3441, 0.5947], ["H", "4a", 0.145, 0.1738, 0.8702], ["H", "4a", 0.1687, 0.4303, 0.0591], ["H", "4a", 0.1913, 0.2522, 0.179], ["H", "4a", 0.1911, 0.0205, 0.3006], ["H", "4a", 0.2033, 0.2021, 0.4997], ["H", "4a", 0.2487, 0.4188, 0.67], ["H", "4a", 0.2529, 0.0495, 0.672], ["H", "4a", 0.3048, 0.2091, 0.6657], ["H", "4a", 0.3465, 0.0582, 0.1963], ["H", "4a", 0.3527, 0.4787, 0.3064], ["H", "4a", 0.4329, 0.1811, 0.535], ["H", "4a", 0.4579, 0.1435, 0.8784], ["H", "4a", 0.4568, 0.0236, 0.5127], ["H", "4a", 0.5088, 0.2351, 0.319], ["H", "4a", 0.5051, 0.3415, 0.7329], ["H", "4a", 0.5023, 0.3316, 0.2182], ["O", "4a", 0.1809, 0.2074, 0.1085], ["O", "4a", 0.2032, 0.3223, 0.3193]], "relaxed_in": "r²SCAN+rVV10", "starting_structure": "a measured one from the Crystallography Open Database"}, "ground_state": {"method": "r²SCAN+rVV10", "program": "our DFT code", "energy_above_hull_meV_per_atom": 128, "magnetic_order": "none"}, "notes_on_the_results": {"notes": ["The basins leave out 5% of the cell, where the density is under 0.001 electrons per bohr³."]}, "run_times": {"this_property": ["Our DFT code, r²SCAN+rVV10 single point with Bader charges (70 atoms, 80 k-points): 42 s on 16 vCPUs (AMD EPYC)."]}}